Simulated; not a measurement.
{"formula": "Fe2AlO4", "space_group": "I-4m2", "property": "refractive index and optical absorption", "method": {"name": "r²SCAN+U by independent particles, moved to HSE06's gap, without excitons, local fields, phonons or spin–orbit coupling", "program": "dft", "known_error": "We have no test on magnets, and in our tests on 54 other crystals with direct gaps over 1.2 eV, it missed the refractive index measured below the gap by 3% on average."}, "notes": ["HSE06 can hold up moments and open a false gap in a compound that is really a metal, as many with one d electron or a mixed valence are.", "The onsets share the error of HSE06's gap. In our tests on 44 magnetic insulators of 3d metals, HSE06 missed the measured gap, mostly an edge of absorption, by 0.7 eV on average, and was usually too wide.", "The remaining notes are on the crystal's structure and ground state.", "In our tests on oxides, the gap in r²SCAN with a U missed measured ones by 0.5 eV on average, and was about as often too wide as too narrow.", "r²SCAN+U can choose the wrong magnetic order, or give one to a crystal that really has none.", "With a U, an order of the d orbitals can distort a crystal far more than it really does."], "caution": "Some of these results are doubtful; see the notes after them.", "structure": {"cell": {"a": 5.88, "c": 8.252}, "sites": [["Fe", "8i", 0.2445, 0, 0.3742], ["Al", "2a", 0, 0, 0], ["Al", "2c", 0, 0.5, 0.25], ["O", "8i", 0.2482, 0, 0.1271], ["O", "8i", 0.2542, 0, 0.6231]], "relaxed_in": "r²SCAN+U (U = 2.5 eV on Fe)", "starting_structure": "a calculated one from the Materials Project"}, "values": {"refractive_index_at_long_wavelengths": 3.85, "electronic_permittivity": 14.8, "refractive_index_at_589_nm": 1.73, "refractive_index_at_589_nm_by_polarisation": {"across c": 1.51, "along c": 2.11}, "abbe_number": null, "onset_of_direct_absorption_at_1_per_μm_eV": 0.54, "onset_above_band_gap_eV": 0.0, "onset_of_direct_absorption_at_10_per_μm_eV": 0.57, "direct_absorption_at_589_nm_per_μm": 1.7, "efficiency_of_an_ideal_solar_cell_0.5_μm_thick_by_direct_absorption_percent": 12.7}, "ground_state": {"method": "r²SCAN+U", "program": "dft", "energy_above_hull_meV_per_atom": 62, "magnetic_order": "antiferromagnetic", "kind_of_order_is_decided_in_this_method": false}, "notes_on_the_results": {"notes": ["Every transition is moved up by 0.38 eV, which makes the least direct gap 0.54 eV, as in HSE06. That is also its band gap.", "The transition across r²SCAN+U's least direct gap is weak: its Kane energy 2|p|²/m is 0.21 eV, as a mean over polarisations (0.32 across c and 0.00 along c). That is summed over the 2 transitions within about 0.03 eV of the lowest. No transition at that point up to 3.0 eV higher has a mean Kane energy of 1 eV. But absorption is strong just above that gap, so the transition across the least direct gap doesn't describe the edge.", "Some polarisation reaches 1 per μm at 0.54 eV, and at 0.88 eV all of them do, a spread of 0.34 eV. By axis, it is first reached at 0.54 eV across c and 0.88 eV along c.", "Up to 8 eV, the mean ε₂, smoothed, has peaks of 35 at 0.7 eV, 0.28 at 2.5 eV, 2.9 at 5.4 eV and 4.3 at 6.6 eV.", "Light of 589 nm lies above the direct gap, so the index there is the real part of a complex one, which we haven't tested and which can change fast with the wavelength. The mean index rises by 0.2629 from 656 to 486 nm, for an Abbe number of 2.8, which doesn't count, since the crystal absorbs at or near those wavelengths.", "Sunlight (AM1.5G) offers 65.2 mA/cm² above the band gap of 0.54 eV, of which a film 500 nm thick on a mirror, with no reflection at its front, absorbs 50.5. With only the radiative loss of a perfect absorber with that gap, a film's efficiency would be 12.7%. That is as uncertain as the absorption near the edge.", "The shift exceeds the gap that it corrects, so the strength of the absorption near the edge is uncertain. Where that absorption is strong, the index is uncertain too, even at long wavelengths. In a magnet one shift for all transitions is crude, and those within an ion's own shell, which colour many such crystals, are missing.", "The remaining notes are on the crystal's structure and ground state.", "The crystal's structure is within 0.1 Å of space group Fd-3m.", "The crystal's relaxation began in space group Fd-3m with 14 atoms in the primitive cell, and didn't keep that symmetry.", "Another structure of this formula, one from the Materials Project in space group Imma, which starts out like the crystal and relaxes to a lower minimum, lies 6 meV per atom below the crystal.", "Against the structure on which the magnetic orders were first compared, the lowest one's relaxation shifts atoms by up to 0.04 Å."]}, "run_times": {"this_property": ["HSE06 single point with band energies, 7 runs (28 atoms, 32 k-points, spin-polarised): from 3.7 min (bands at 3 k-points) to 7.2 min (bands at 1 k-point) on 16 vCPUs, summing to 40 min.", "PBEsol+U single point, 2 runs (28 atoms, 8 k-points, spin-polarised): 11 to 15 s each on 4 vCPUs (AMD EPYC).", "PBEsol+U search for the lowest filling of the orbitals (28 atoms, 8 k-points, spin-polarised, light settings): 1.9 min on 4 vCPUs (AMD EPYC).", "r²SCAN+U single point with independent-particle optics, 2 runs (28 atoms, 300 k-points, spin-polarised): 2.2 min (1 k-point for the optics, 72 empty bands) and 32 min (109 empty bands) on 16 vCPUs (AMD EPYC).", "Together these used 20 vCPU-hours."]}}